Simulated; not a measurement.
{"formula": "Sr2TbCu2GaO7", "space_group": "Ima2", "property": "relaxed structure and formation energy", "method": {"name": "r²SCAN+U (U = 3 eV on Cu)", "program": "our DFT code", "known_error": "On oxides, oxysalts and halides of mono- and divalent Cu in our tests, each left out of the fit of its elements' energies, it missed measured formation enthalpies by 0.02 eV per atom on average. Its competing phases and elements may have used one too. Put on one zero, their energies agreed within 0.13 meV per atom in nine of ten, but about one magnetic run in fifty ended in another state."}, "notes": ["A learned potential took the relaxation's first steps, and DFT finished it. No distortion of lower symmetry was looked for, except any that an order of spins or orbitals brings, so the crystal may be unstable against one.", "The hull is built from a list of measured and predicted phases of these elements, in the same method. Most of those were relaxed by a learned potential and then loosely by DFT, which in a few left the potential's cell as it was.", "The energies of the metals with a U, and of O₂, F₂ and Cl₂, each have a shift that is fitted to measured formation enthalpies.", "A label such as O1 counts that element's sites, in the structure's order.", "Our list of phases has no other structure of this formula, so none was compared.", "Tb is calculated as trivalent, with its 4f electrons held in the core, so their moment and levels are left out. Its PAW file is pslibrary's, regenerated with an added f projector that was set by agreement with VASP.", "Holding 4f in the core leaves false steps in formation energy from one lanthanide to the next. In our tests against measurement, and relative to La₂O₃, the sesquioxides in plain r²SCAN are bound too weakly by 0.4 eV for each Pr, 0.25 for Nd and 0.1 for Sm, and too strongly by up to 0.1 for Tb to Er and 0.2 for Tm. Gd's and Lu's, with 4f in the valence, are 0.15 and 0.2 too weak on that scale. The steps are smaller in alloys. The energy above the hull mostly cancels these steps. A frozen 4f shell overstates the lanthanides' contraction. In our r²SCAN tests against measured cells, insulators' volumes were typically 2% too large with Pr or Nd and 1 to 2% too small with Dy to Tm, against 0.5% too large with Y, La or Lu. Tb's filled 4f level can really lie above the anions' bands, and narrow the gap greatly. Tb₂O₃'s measured optical gap is 3.8 eV (quoted by Gillen et al., arXiv:1208.0503), while in our test HSE06 gave 5.1 with Tb's 4f shell frozen.", "In our tests on ten oxides and oxychlorides of divalent Cu, the gap in r²SCAN with a U missed measured ones by 0.4 eV on average, and was from 1.0 too narrow to 0.4 too wide.", "r²SCAN+U can choose the wrong magnetic order, or give one to a crystal that really has none."], "caution": "Some of these results are doubtful; see the notes after them.", "structure": {"cell": {"a": 22.845, "b": 5.484, "c": 5.39}, "sites": [["Sr", "8c", 0.1508, 0.0158, 0], ["Tb", "4a", 0, 0, 0.0029], ["Cu", "8c", 0.0729, 0.5007, 0.0033], ["Ga", "4b", 0.25, 0.5703, 0.9612], ["O", "4b", 0.25, 0.619, 0.6127], ["O", "8c", 0.0623, 0.2464, 0.25], ["O", "8c", 0.0647, 0.7528, 0.7563], ["O", "8c", 0.1762, 0.0433, 0.5257]], "relaxed_in": "r²SCAN+U (U = 3 eV on Cu)", "before_relaxation": {"source": "a calculated one from the Materials Project", "space_group": "Ima2", "cell": {"a": 23.2, "b": 5.536, "c": 5.416}, "sites": [["Sr", "8c", 0.1515, 0.0183, 0], ["Tb", "4a", 0, 0, 0.002], ["Cu", "8c", 0.0716, 0.501, 0.0024], ["Ga", "4b", 0.25, 0.5691, 0.9635], ["O", "4b", 0.25, 0.6165, 0.6112], ["O", "8c", 0.0618, 0.2486, 0.2512], ["O", "8c", 0.064, 0.7499, 0.7525], ["O", "8c", 0.1769, 0.0468, 0.5307]]}}, "values": {"formation_energy_eV_per_atom": -2.439, "energy_above_hull_meV_per_atom": 0, "band_gap_eV": 1.21, "gap_is_direct": false, "least_direct_gap_eV": 1.87, "density_g_per_cm3": 6.32, "volume_Å3_per_atom": 12.99, "magnetic_order_without_4f_moments": "antiferromagnetic", "kind_of_order_is_decided_in_this_method": true, "net_moment_without_4f_moments_μB_per_formula_unit": 0.0, "dimensions_of_bonding": 3, "is_polar": true, "nearest_neighbours_Å": {"Ga–O": 1.83, "Cu–O": 1.93, "Tb–O": 2.37, "Sr–O": 2.46}, "neighbours": {"Sr": "9 O at 2.46 to 3.12 Å", "Tb": "8 O (2 at 2.37, 4 at 2.41 and 2 at 2.44 Å) [TbO₈ cube]", "Cu": "5 O (2 at 1.93, 2 at 1.94 and 1 at 2.37 Å) [CuO₅ square pyramid]", "Ga": "4 O (2 at 1.83, 1 at 1.89 and 1 at 1.90 Å) [GaO₄ tetrahedron, angles 103 to 134°]", "O1": "2 Ga at 1.89 and 1.90 Å (124° apart) and 2 Sr at 2.46 Å", "O2 and O3": "2 Cu at 1.93 to 1.94 Å (166 to 169° apart), 2 Tb at 2.37 to 2.44 Å and 2 Sr at 2.74 to 2.82 Å", "O4": "1 Ga at 1.83 Å, 1 Cu at 2.37 Å and 4 Sr at 2.49 to 3.12 Å"}, "shortest_distances_of_other_pairs_Å": {"Tb–Cu": 3.17, "Sr–Cu": 3.2, "Cu–Cu": 3.33, "Sr–Ga": 3.34, "Ga–Ga": 3.34, "Sr–Tb": 3.45, "Sr–Sr": 3.72, "Tb–Tb": 3.84}, "lowest_mixture_of_other_formulas": [{"formula": "SrCuO2", "space_group": "Cmcm", "share_of_atoms": 0.462, "formation_energy_eV_per_atom": -1.993, "structure_is_from": "the Materials Project"}, {"formula": "Tb3GaO6", "space_group": "Cmc2_1", "share_of_atoms": 0.256, "formation_energy_eV_per_atom": -3.55, "structure_is_from": "the Materials Project"}, {"formula": "Sr3Ga4O9", "space_group": "P-1", "share_of_atoms": 0.205, "formation_energy_eV_per_atom": -2.631, "structure_is_from": "the Materials Project"}, {"formula": "CuO", "space_group": "C2/c", "share_of_atoms": 0.077, "formation_energy_eV_per_atom": -0.813, "structure_is_from": "the Materials Project"}], "energy_above_that_mixture_meV_per_atom": -7}, "notes_on_the_results": {"notes": ["Through its 9 O, Sr shares faces with 4 Sr, 1 Tb and 4 Cu, edges with 2 Ga, and corners with 5 Sr, 4 Tb and 2 Ga. Through its 8 O, Tb shares faces with 2 Sr, edges with 4 Tb and 8 Cu, and corners with 8 Sr. Through its 5 O, Cu shares faces with 4 Sr, edges with 4 Tb, and corners with 4 Cu (Cu–O–Cu 166 to 169°) and 1 Ga. Through its 4 O, Ga shares edges with 4 Sr, and corners with 4 Sr, 2 Cu and 2 Ga (Ga–O–Ga 124°).", "The formation energy is relative to fcc Sr (ferromagnetic in r²SCAN, unlike the real metal; the moments lower that metal by about 8 meV per Sr atom), hcp Tb (taken without spin, though weak 5d moments would lower that metal by about 20 meV per atom in r²SCAN with 4f frozen), Cu's fitted energy, α-Ga and O₂'s fitted energy.", "The relaxed crystal is itself among the listed phases, one from the Materials Project, and the Materials Project or the COD lists a sample in its space group.", "Occupations of the d shells' natural orbitals, out of 1 for each spin, with U = 3 eV on Cu: Cu, majority 1.00 × 3, 0.98, 0.97 and minority 1.00 × 3, 0.97, 0.42.", "The electrons with a U may settle in several states, and this is the lowest that a search found in this cell.", "The band gap is indirect, from the zone-boundary point k = (0.5, 0.5, 0) to the zone-boundary point k = (0, 0.5, 0.5). The least direct gap lies at the zone-boundary point k = (0, 0.5, 0.5). Here k is in the reciprocal axes of the conventional cell."]}, "run_times": {"relaxation_and_ground_state": ["The learned potential PET-OMat, first guess at the structure, which DFT may not use (26 atoms): 13 s on 4 vCPUs (AMD EPYC).", "Our DFT code, r²SCAN+U single point, 5 runs (26 atoms): from 36 s (72 k-points, light settings) to 55 s (25 k-points, spin-polarised) on 4 vCPUs (AMD EPYC), summing to 3.7 min.", "Our DFT code, r²SCAN+U single point, 15 runs (spin-polarised): from 24 s (26 atoms, 72 k-points, light settings) to 97 s (52 atoms, 36 k-points, light settings) on 16 vCPUs (AMD EPYC), summing to 16 min.", "Our DFT code, r²SCAN+U search for the lowest filling of the orbitals, 2 runs (26 atoms, 9 k-points, spin-polarised, light settings): 40 s to 8.5 min each on 4 vCPUs (AMD EPYC).", "Our DFT code, r²SCAN+U relaxation, 2 runs (26 atoms, spin-polarised, 7 steps): 57 s (25 k-points) and 2.1 min (147 k-points) on 16 vCPUs (AMD EPYC).", "Our DFT code, r²SCAN+U single point with band energies, 3 runs (26 atoms, 147 k-points, spin-polarised): from 70 s (bands at 8 k-points) to 2.3 min (bands at 83 k-points) on 16 vCPUs (AMD EPYC), summing to 4.7 min.", "Together these used 7.1 vCPU-hours."]}}